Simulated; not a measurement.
{"film": "amorphous In–Zn oxide (In:Zn = 2:1)", "defect": "one added H", "method": "Plane-wave PAW DFT in VASP 6.6.1, with the potentials In_d, Ga_d_GW, Zn, O and H, at 450 eV, in a periodic amorphous cell of about 72 metal atoms, made self-consistent at the one k-point (¼, ¼, ¼). Each run begins with a rough one in PBEsol, which in a charged cell gives a BRMIX warning, as it starts from neutral atoms. Every run is a single point at a structure that r²SCAN relaxed in our DFT code, in a cell that a learned potential had quenched. A defect's structure is a minimum from a search about one site. It needn't be the lowest there, nor its charge the stable one. The cell has one defect for about 100 O, and a uniform background cancels any charge. Its O are matched to the perfect film's by the least movement, which also names any vacant site, and a distance from the defect is from the nearest of that site and its H. r²SCAN and LAK are meta-GGAs, and HSE06 is a screened hybrid. A shift is a core electron's binding energy, as XPS sees it, less its element's mean in the perfect cell. An initial-state shift has no hole, and is that of the depth of r²SCAN's 1s level, for the metals too. A shift with the hole comes from the cost in total energy of taking an electron from one atom's O 1s, In 3d, Ga 2p or Zn 2p shell and out of the cell, while the valence electrons relax, without spin, and the atoms and the other core electrons are held. That cost less the 1s level's depth is set against its mean over eight O, or two atoms of that metal, drawn at random from the perfect cell, and the difference is added to the initial-state shift. A defect's cell is aligned with the perfect one on the levels of the half of the atoms that lie furthest from the defect. The atoms described are any hydroxyl's O, the nearest metal to any H on metal and, where electrons are trapped, the nearby metal or pair of metals whose spheres gain most s electrons in r²SCAN. Beside an H, those must also match the metals that hold the electrons in our DFT code. If that leaves no O or no metal, the most changed one is added, which is that within 4 Å whose 1s level the defect moves most, up or down. In, Ga and Zn count as bonded to O within 2.65, 2.35 and 2.5 Å, and to H within 2.45, 2.2 and 2.25, and H to O within 1.3.", "film's_making": "The film is modelled by 8 cubic, periodic and stoichiometric cells of 168 atoms, with no surface and no hydrogen of their own. A learned potential cooled each from a melt, at 30 K/ps from 1,900 to 700 K, at no pressure. Most compositions were cooled more slowly, but those like this one then tend to crystallise. r²SCAN relaxed the cells to zero pressure, though a cube keeps a shear stress of about 1 GPa, and aged them: it put a vacancy (neutral, and +2) or a proton at each O, or a hydride beside each metal atom, relaxed, undid that and relaxed again, and kept any form that was over 0.04 eV lower with no O–O or metal–metal bond. A wider search can still find lower ones. A sputtered or ALD film isn't made so, and its structure may differ.", "known_errors": "An initial-state shift can have the wrong sign beside a defect: in our first 450 or so defects, r²SCAN's hole added 0.4 to 1.0 eV at a hydroxyl, and took 0.3 to 1.0 eV from a metal with trapped electrons, 0.2 ± 0.1 from a hydride's metal and 0.1 ± 0.2 from an O beside a vacancy. Beside a charged defect that was alone, with no free carriers, the shifts would be roughly 0.2 eV higher for each positive charge and lower for each negative one, which can be 100% of them, and that isn't added. The few drawn atoms leave the zero of the shifts with a hole unsure by about 0.04 eV, or 8% of a shift of 0.5 eV. In five defects' cells, a cutoff of 600 eV or four k-points moved r²SCAN's shifts by at most 0.01 eV, or 2% of their mean size. Between gases, such shifts were within about 5% of those of PySCF with all electrons, though each metal had only two or three gases. No larger cell was tried, and no second code has repeated a film.", "lab_check": "Against hydroxyls' measured O 1s shifts in eight crystalline hydroxides and oxyhydroxides, r²SCAN's were 14% (0.16 eV) off on average, mostly too small, which passes our bar of 25%. LAK's and HSE06's were 12% off. In amorphous InGaZnO₄, ZnGa₂O₄ and ZnAl₂O₄, seven separations of O 1s from a metal's line, less the same in that metal's own oxide, were 92% (0.23 eV) off in r²SCAN, which misses that bar, though the sources themselves scatter by 0.1 to 0.3 eV. The shifts of metal–metal bonds in GaSe and InSe had the right sign and were 33% too small, but are too few for a test. No shift at a vacancy or a hydride was checked.", "series": "XPS shifts: added H atoms in amorphous In–Zn oxide (In:Zn = 2:1)", "cell": {"name": "cell 5, site 150", "atoms_with_no_defect": "In48 Zn24 O96", "side_Å": 12.98, "film's_density_g/cm³": 6.48}, "charge": "−1", "hydrogen_is": "a hydroxyl", "atoms_within_4_Å_of_the_defect_or_described_below,_by_their_numbers_in_this_cell,_xyz_in_Å": "H 168: 0.00 0.00 0.00; O 97: -0.51 -0.74 0.42; O 151: 0.80 1.55 -0.28; In 19: -2.48 0.27 0.78; O 165: -2.26 0.37 -1.32; In 36: -1.60 -1.71 -1.47; In 46: 0.61 -1.78 2.08; O 89: 0.28 -1.51 -2.37; In 34: 0.57 2.21 1.67; O 93: -1.40 1.60 2.12; In 15: 2.65 1.16 -1.28; Zn 59: 1.67 -2.36 -1.38; O 140: 3.05 -0.89 -1.02; Zn 62: 0.34 3.32 -1.01; O 75: 1.25 -3.34 0.25; O 150: -1.13 -2.91 1.98; O 138: -3.20 -1.88 0.06; In 39: -1.80 1.68 -2.86; In 12: 3.44 -1.23 1.15; O 135: -0.88 3.79 0.59; O 102: 1.20 1.49 3.51", "about_this_form": ["In r²SCAN this form's highest filled level lies over the conduction edge or within 0.3 eV of it, so in a larger cell the band may take its electrons.", "Its H is bonded as at charge +1, and metals nearby trap the two further electrons. Except in Ga-rich films with no In, such forms nearly always lie over their site's form at +1 in HSE06, even with the Fermi level at the conduction edge.", "The film doesn't go back once this defect is undone, so its changes include a lasting rearrangement."], "atoms": [{"line": "O 1s of atom 97", "is": "a hydroxyl's O", "neighbours_(and_how_many_O_each_metal_has)": "In at 2.25 Å (6 O), In at 2.26 Å (5 O), In at 2.39 Å (6 O); H at 0.988 Å", "from_the_defect_Å": 0.99, "in_the_perfect_film": "In at 2.05 Å (5 O), In at 2.08 Å (5 O), In at 2.12 Å (4 O)", "moved_from_there_Å": 2.61, "initial-state_shift_in_r²SCAN_eV": 0.41, "of_which_the_change_from_the_perfect_film_eV": 0.18, "shift_with_the_hole_eV": {"r²SCAN": 0.97, "LAK": 1.09, "HSE06": 0.95}}, {"line": "In 3d of atom 12", "is": "a metal with a share of the trapped electrons", "neighbours": "O at 2.15, 2.23, 2.25 and 2.37 Å; nearest metal In at 3.02 Å", "from_the_defect_Å": 3.83, "in_the_perfect_film": "O at 2.08, 2.09, 2.17, 2.18 and 2.19 Å; nearest metal In at 3.10 Å", "moved_from_there_Å": 0.29, "s_electrons_gained_in_r²SCAN": 0.13, "initial-state_shift_in_r²SCAN_eV": 0.57, "of_which_the_change_from_the_perfect_film_eV": 0.16, "shift_with_the_hole_eV": {"r²SCAN": -0.03, "LAK": -0.03, "HSE06": -0.1}}, {"line": "In 3d of atom 46", "is": "a metal with a share of the trapped electrons", "neighbours": "O at 2.08, 2.26, 2.26, 2.35 and 2.49 Å; nearest metal In at 3.02 Å", "from_the_defect_Å": 2.81, "in_the_perfect_film": "O at 2.03, 2.05, 2.13, 2.14 and 2.41 Å; nearest metal In at 3.09 Å", "moved_from_there_Å": 0.33, "s_electrons_gained_in_r²SCAN": 0.04, "initial-state_shift_in_r²SCAN_eV": 0.17, "of_which_the_change_from_the_perfect_film_eV": 0.06, "shift_with_the_hole_eV": {"r²SCAN": -0.36, "LAK": -0.4, "HSE06": -0.44}}], "other_atoms_within_4_Å": {"columns": "the atom (and its neighbours), its distance from the defect in Å, its initial-state shift in r²SCAN, and the change in that from the perfect film, in eV", "rows": ["O 151 (In2Zn) 1.77 0.19 0.07", "In 19 (6 O, was 5 O) 2.61 0.14 -0.36", "O 165 (In3) 2.65 -0.24 -0.37", "In 36 (6 O, was 5 O) 2.76 -0.07 -0.10", "O 89 (In2Zn) 2.83 -0.05 0.01", "In 34 (5 O, was 4 O) 2.83 0.66 0.09", "O 93 (In4) 3.00 0.26 -0.26", "In 15 (5 O) 3.17 -0.06 -0.18", "Zn 59 (4 O) 3.20 -0.15 -0.03", "O 140 (In3Zn) 3.34 0.27 0.01", "Zn 62 (4 O) 3.49 0.11 0.33", "O 75 (In2Zn2) 3.57 -0.32 -0.18", "O 150 (In3) 3.69 -0.99 -0.78", "O 138 (In4Zn) 3.71 -0.01 -0.08", "In 39 (6 O) 3.78 -0.22 -0.13", "O 135 (In4Zn, was In3Zn) 3.93 0.28 0.28", "O 102 (In2Zn2) 4.00 0.18 0.02"]}, "initial-state_shifts_in_r²SCAN_of_the_cell's_95_O_other_than_a_hydroxyl's": {"mean_change_from_the_perfect_film_of_the_10_within_4_Å_eV": -0.13, "greatest_eV": {"here": 0.76, "at_the_same_sites_in_the_perfect_film": 0.73}, "number_over_+0.8_eV": {"here": 0, "at_the_same_sites_in_the_perfect_film": 0}}, "rough_addition_to_the_shifts_beside_the_defect_if_it_were_alone,_with_no_background_or_free_carriers,_as_a_point_charge_in_the_film's_calculated_static_permittivity_eV": -0.19, "mean_seconds_for_one_hole_on_16_vCPUs,_with_the_last_two_starting_from_r²SCAN's_orbitals": {"the start in PBEsol": 203, "r²SCAN": 430, "LAK": 422, "HSE06": 1996}, "run_times": ["r²SCAN ground state, with core levels and field gradients, in VASP, 2 runs (168 to 169 atoms): 571 to 785 s each on 16 vCPUs (AMD EPYC, Intel Xeon).", "single points with a core hole in r²SCAN, then LAK, then HSE06, in VASP, 3 runs (169 atoms): 2,310 to 3,543 s each on 16 vCPUs (AMD EPYC, Intel Xeon).", "LAK ground state, with core levels and field gradients, in VASP (169 atoms): 652 s on 16 vCPUs (Intel Xeon).", "HSE06 ground state, with core levels and field gradients, in VASP (169 atoms): 3,461 s on 16 vCPUs (AMD EPYC)."]}